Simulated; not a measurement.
{"formula": "NdZnB5O10", "space_group": "P2_1/c", "property": "effective masses", "method": {"name": "r²SCAN without spin–orbit coupling or phonons, as the bare bands' conductivity masses, averaged over each edge's carriers at 300 K", "program": "Our DFT code and BoltzTraP2 26.3.1"}, "notes": ["A carrier's mass is the harmonic mean over directions.", "The distance to the next band is the least at one k-point, among the states within 0.1 eV of the edge.", "Real 4f levels, which are left out, can lie within the gap, and then take the place of a band edge.", "Coordinates of k are in the reciprocal axes of the conventional cell.", "The remaining notes are on the crystal's structure and ground state.", "Nd is calculated as trivalent, with its 4f electrons held in the core, so their moment and levels are left out. Its PAW file is pslibrary's, regenerated with an added f projector that was set by agreement with VASP.", "The gap in r²SCAN is usually too narrow, but the 4f levels that are left out, above all Pr's and Tb's, can really lie inside a wide gap, and make the real one narrower still."], "caution": "Some of these results are doubtful; see the notes after them.", "values": {"electron_mass_mₑ": 0.79, "electron_masses_by_direction_mₑ": {"at 17° from c": 0.68, "along b": 0.79, "at 17° from the normal to the bc plane": 0.95}, "electron_density_of_states_mass_mₑ": 0.77, "effective_density_of_conduction_states_at_300_K_per_cm3": 1.7e+19, "conduction_bottom_at": "Γ", "distance_to_the_next_conduction_band_eV": 0.56, "hole_mass_mₑ": 9.9, "hole_masses_by_direction_mₑ": {"along b": 5.7, "at 5° from the normal to the bc plane": 12, "at 5° from c": 23}, "hole_density_of_states_mass_mₑ": 12, "effective_density_of_valence_states_at_300_K_per_cm3": 1e+21, "valence_top_at": "zone-boundary point k = (0.5, 0.5, 0)", "distance_to_the_next_valence_band_eV": 0.0}, "structure": {"cell": {"a": 8.691, "b": 7.604, "c": 12.517, "beta": 130.98}, "sites": [["Nd", "4e", 0.0536, 0.1848, 0.2354], ["Zn", "4e", 0.4871, 0.588, 0.8779], ["B", "4e", 0.0928, 0.6731, 0.6092], ["B", "4e", 0.1548, 0.5964, 0.0027], ["B", "4e", 0.2715, 0.033, 0.0529], ["B", "4e", 0.3502, 0.5805, 0.2644], ["B", "4e", 0.485, 0.1865, 0.9147], ["O", "4e", 0.0278, 0.7236, 0.9878], ["O", "4e", 0.0877, 0.1064, 0.9153], ["O", "4e", 0.1182, 0.5432, 0.8859], ["O", "4e", 0.2068, 0.7152, 0.237], ["O", "4e", 0.2304, 0.5243, 0.6457], ["O", "4e", 0.3174, 0.5363, 0.1347], ["O", "4e", 0.3221, 0.0843, 0.8106], ["O", "4e", 0.3209, 0.6266, 0.5094], ["O", "4e", 0.4328, 0.1517, 0.431], ["O", "4e", 0.4448, 0.1524, 0.1296]], "relaxed_in": "r²SCAN", "starting_structure": "a measured one from the Crystallography Open Database"}, "ground_state": {"method": "r²SCAN", "program": "our DFT code", "energy_above_hull_meV_per_atom": 0, "magnetic_order_without_4f_moments": "none"}, "notes_on_the_results": {"notes": ["Two bands meet at the valence top, to within 5 meV."], "on_the_method": {"known_error": "We have no test on bands as narrow as its holes', whose masses depend strongly on the functional, and whose real carriers often hop as small polarons."}}, "run_times": {"this_property": ["Our DFT code, r²SCAN single point with band energies, 6 runs (68 atoms, 3×3×3 k-mesh): from 11 s (bands at 1 k-point) to 2.2 min (bands at 320 k-points) on 16 vCPUs (AMD EPYC), summing to 7.8 min.", "BoltzTraP2, band interpolation and Boltzmann transport (68 atoms, 15 bands, 470 irreducible k-points): 5 s on 4 vCPUs (AMD EPYC).", "Together these used 2.1 vCPU-hours."]}}